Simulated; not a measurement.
{"formula": "Na2MnPuS4", "space_group": "P2/m", "property": "Bader charges", "method": {"name": "r²SCAN, with Bader's analysis of the density", "program": "our DFT code", "known_error": "In our tests on over 100 crystals, our DFT code's and VASP's mean charges of an element differed by 0.01 e in the median, and by about 0.3 e at most, in perchlorates, where our DFT code's match a calculation with all the electrons."}, "notes": ["A Bader charge is not an oxidation state: in a salt it's usually smaller, and in an alloy it also counts how the atoms share the space.", "Our own script averages the atoms' charges, and gives any maximum of the density on a bond between two like atoms of a non-metal or metalloid to those atoms.", "The values leave out spin–orbit coupling.", "The remaining notes are on the crystal's structure and ground state.", "A partly filled 5f shell has several states in r²SCAN, and a calculation can end in one that is up to 0.1 eV per atom above the lowest, with another gap and another ranking of the magnetic orders.", "r²SCAN puts the filled 5f levels of plutonium too high and the empty ones too low, so the real gap may be much wider than r²SCAN's.", "r²SCAN can choose the wrong magnetic order, or give one to a crystal that really has none."], "caution": "The crystal's structure or ground state is in some doubt; see the notes after the results.", "structure": {"cell": {"a": 6.56, "b": 3.933, "c": 6.963, "beta": 108.51}, "sites": [["Na", "1a", 0, 0, 0], ["Na", "1e", 0.5, 0.5, 0], ["Mn", "1f", 0, 0.5, 0.5], ["Pu", "1g", 0.5, 0, 0.5], ["S", "2m", 0.2348, 0, 0.7186], ["S", "2n", 0.2515, 0.5, 0.2742]], "relaxed_in": "r²SCAN", "starting_structure": "a calculated one from the Alexandria database"}, "values": {"mean_charges_e": {"Na": 0.86, "Mn": 1.3, "Pu": 1.96, "S": -1.24}, "mean_basin_volumes_Å3": {"Na": 9.2, "Mn": 12.1, "Pu": 18.5, "S": 30.4}}, "ground_state": {"method": "r²SCAN", "program": "our DFT code", "energy_above_hull_meV_per_atom": 28, "magnetic_order": "antiferromagnetic"}, "notes_on_the_results": {"notes": ["The remaining notes are on the crystal's structure and ground state.", "The ground state's moments on plutonium are the spins alone, without the orbital moments that spin–orbit coupling brings. The real moments on plutonium, and their order, may be quite different, or they may vanish.", "In its magnetic order, a distortion shifts atoms by up to 0.03 Å, which is averaged out in the structure that is given."]}, "run_times": {"this_property": ["Our DFT code, r²SCAN single point with Bader charges (16 atoms, 320 k-points, spin-polarised): 2.7 min on 16 vCPUs (Intel Xeon)."]}}